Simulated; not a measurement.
{"formula": "SrPtN", "space_group": "P4/mmm", "property": "relaxed structure and formation energy", "method": {"name": "r²SCAN", "program": "our DFT code", "known_error": "On compounds other than oxides and halides in our tests, it missed measured formation enthalpies by 0.06 eV per atom and volumes by 1.6% on average. Its competing phases and elements may have used any of our builds. Put on one zero, their energies agreed within 0.13 meV per atom in nine of ten, but about one magnetic run in fifty ended in another state."}, "notes": ["A learned potential took the relaxation's first steps, and DFT finished it. No distortion of lower symmetry was looked for, except any that an order of spins or orbitals brings, so the crystal may be unstable against one.", "The values with spin–orbit coupling rest on a further run, with no atom moved. All the others leave it out. In our tests on six compounds, our DFT code and VASP differed by 0.01 eV per atom on average in the coupling's effect on the formation energy.", "The hull is built from a list of measured and predicted phases of these elements, in the same method. Most of those were relaxed by a learned potential and then loosely by DFT, which in a few left the potential's cell as it was.", "In our tests the cohesive energies of 22 transition metals missed by 0.4 eV per atom on average, and a compound carries its elements' errors in proportion.", "The states at the Fermi level are averaged over about 0.1 eV.", "The formation energy is relative to fcc Sr (ferromagnetic in r²SCAN, unlike the real metal; the moments lower that metal by about 8 meV per Sr atom), fcc Pt and N₂ molecules."], "values": {"formation_energy_eV_per_atom": -0.803, "energy_above_hull_meV_per_atom": 21, "cohesive_energy_eV_per_atom": 4.89, "band_gap_eV": 0.0, "states_at_fermi_level_per_eV_per_atom": 0.31, "unenhanced_sommerfeld_coefficient_mJ_per_K2_per_mol_of_atoms": 0.73, "density_g_per_cm3": 8.64, "volume_Å3_per_atom": 19.01, "magnetic_order": "none", "formation_energy_with_spin_orbit_eV_per_atom": -0.789, "band_gap_with_spin_orbit_eV": 0.0, "states_at_fermi_level_with_spin_orbit_per_eV_per_atom": 0.31, "dimensions_of_bonding": 3, "is_polar": false, "nearest_neighbours_Å": {"Pt–N": 1.9, "Sr–N": 2.74}, "neighbours": {"Sr": "4 N at 2.74 Å and 8 Pt at 3.33 Å", "Pt": "2 N at 1.90 Å (180° apart) and 8 Sr at 3.33 Å", "N": "2 Pt at 1.90 Å (180° apart) and 4 Sr at 2.74 Å [NPt₂Sr₄ octahedron]"}, "shortest_distances_of_other_pairs_Å": {"Sr–Sr": 3.81, "Pt–Pt": 3.81}, "lowest_mixture_of_other_formulas": [{"formula": "SrN2", "space_group": "I4/mmm", "share_of_atoms": 0.5, "formation_energy_eV_per_atom": -0.654, "structure_is_from": "the Materials Project"}, {"formula": "SrPt2", "space_group": "Fd-3m", "share_of_atoms": 0.5, "formation_energy_eV_per_atom": -0.946, "structure_is_from": "the Materials Project"}], "energy_above_that_mixture_meV_per_atom": -3}, "structure": {"cell": {"a": 3.87, "c": 3.808}, "sites": [["Sr", "1a", 0, 0, 0], ["Pt", "1d", 0.5, 0.5, 0.5], ["N", "1c", 0.5, 0.5, 0]], "relaxed_in": "r²SCAN", "before_relaxation": {"source": "a calculated one from the Alexandria database", "space_group": "P4/mmm", "cell": {"a": 3.903, "c": 3.838}, "sites": [["Sr", "1a", 0, 0, 0], ["Pt", "1d", 0.5, 0.5, 0.5], ["N", "1c", 0.5, 0.5, 0]]}}, "notes_on_the_results": {"notes": ["Through its 4 N, Sr shares edges with 4 Sr, and corners with 4 Sr (Sr–N–Sr 180°). That count leaves out Pt.", "The crystal lies 21 meV per atom above another structure of this formula, one from Alexandria in space group P4_2/mmc. That structure has a formation energy of −0.824 eV per atom and 18.9 Å³ per atom, and is listed with 6 atoms in its primitive cell. On its own mesh of k-points, that structure's gap is zero in r²SCAN.", "No lower state came from starting with parallel spins. The first, coarse run had moments, which died in the relaxation."]}, "run_times": {"relaxation_and_ground_state": ["The learned potential PET-MAD, first guess at the structure, which DFT may not use (3 atoms): 17 s on 4 vCPUs (AMD EPYC).", "Our DFT code, r²SCAN single point, 4 runs (3 atoms): from 4 s (588 k-points, light settings) to 7 s (588 k-points, spin-polarised, light settings) on 4 vCPUs (AMD EPYC), summing to 23 s.", "Our DFT code, r²SCAN relaxation, 2 runs (3 atoms, 640 k-points, spin-polarised, 4 steps): 12 s each on 4 vCPUs (AMD EPYC).", "Our DFT code, r²SCAN relaxation (3 atoms, 3,456 k-points, 4 steps): 10 s on 16 vCPUs (AMD EPYC).", "Our DFT code, r²SCAN single point with band energies (3 atoms, 686 k-points, bands at 333 k-points): 8 s on 4 vCPUs (AMD EPYC).", "Our DFT code, r²SCAN single point with density of states (3 atoms, 2,662 k-points): 14 s on 4 vCPUs (AMD EPYC).", "Our DFT code, r²SCAN+SOC single point with density of states (3 atoms, 2,662 k-points): 14 s on 16 vCPUs (AMD EPYC).", "Together these used 12 vCPU-minutes."]}}